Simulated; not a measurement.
{"formula": "FrMoBr6", "space_group": "C2/c", "property": "electric field gradients and quadrupole couplings", "method": {"name": "r²SCAN+U+rVV10 (U = 2.7 eV on Mo)", "program": "dft", "known_error": "In our tests on 74 crystals, none a known magnet or with a U, 83 quadrupole couplings lay typically 10% from the measured ones, but small ones can be far off, and in four salts with nearly degenerate d orbitals Fe's Mössbauer splittings were mostly 1.6 to 3 times too large."}, "notes": ["The gradients are for atoms at rest. Vzz is the tensor's principal value of largest size. A coupling is the size of eQVzz/h, for the isotope's tabulated quadrupole moment Q (Stone, IAEA, INDC(NDS)-0833, 2021). A site's number counts its element's sites in the structure's order.", "We haven't compared a gradient at Fr with measurement, so the known error doesn't cover it.", "The gradients are those of the magnetic state, whose order, uneven filling of the orbitals or slight distortion can give a site a gradient or an asymmetry that the structure's symmetry forbids. Where it makes a site's atoms differ, the largest is given. An NQR line leaves out the hyperfine field of that order, which would split it.", "The values leave out spin–orbit coupling.", "The remaining notes are on the crystal's structure and ground state.", "Nearly all the compounds of Fr from which the hull is built are copies of like elements' compounds, so a missing competing phase is likelier than usual.", "r²SCAN+U+rVV10 can choose the wrong magnetic order, or give one to a crystal that really has none."], "caution": "The crystal's structure or ground state is in some doubt; see the notes after the results.", "values": {"sites": {"Fr": {"Vzz_1e21_V_per_m2": -5.13, "asymmetry": 0.56}, "Mo": {"Vzz_1e21_V_per_m2": 11.4, "asymmetry": 0.71, "isotope": "95Mo", "quadrupole_coupling_size_MHz": 6.06, "highest_NQR_line_MHz": 1.68}, "Br1": {"Vzz_1e21_V_per_m2": 25.1, "asymmetry": 0.19, "Vzz_axis": "towards a neighbouring Mo", "isotope": "79Br", "quadrupole_coupling_size_MHz": 188, "highest_NQR_line_MHz": 94.4}, "Br2": {"Vzz_1e21_V_per_m2": 24.9, "asymmetry": 0.63, "Vzz_axis": "towards a neighbouring Mo", "isotope": "79Br", "quadrupole_coupling_size_MHz": 186, "highest_NQR_line_MHz": 98.7}, "Br3": {"Vzz_1e21_V_per_m2": 26.4, "asymmetry": 0.55, "Vzz_axis": "towards a neighbouring Mo", "isotope": "79Br", "quadrupole_coupling_size_MHz": 197, "highest_NQR_line_MHz": 104}}}, "structure": {"cell": {"a": 12.551, "b": 6.532, "c": 12.903, "beta": 101.35}, "sites": [["Fr", "4e", 0, 0.0987, 0.25], ["Mo", "4c", 0.25, 0.25, 0], ["Br", "8f", 0.0767, 0.3976, 0.8981], ["Br", "8f", 0.1502, 0.0666, 0.5376], ["Br", "8f", 0.2127, 0.4174, 0.1653]], "relaxed_in": "r²SCAN+U+rVV10 (U = 2.7 eV on Mo)", "starting_structure": "a guess, made by putting other elements into another crystal's structure, with its cell estimated from like compounds, by learned potentials and a fit to DFT's volumes"}, "ground_state": {"method": "r²SCAN+U+rVV10", "program": "dft", "energy_above_hull_meV_per_atom": 89, "magnetic_order": "ferromagnetic", "kind_of_order_is_decided_in_this_method": false}, "notes_on_the_results": {"notes": ["By Löwdin's projections, Br1's p orbital along the axis of Vzz holds 1.63 electrons, and the two across it 1.84 each on average; Br2's p orbital along the axis of Vzz holds 1.62 electrons, and the two across it 1.84 each on average; Br3's p orbital along the axis of Vzz holds 1.63 electrons, and the two across it 1.86 each on average. These counts move charge from anions to cations, so they compare only between sites with like neighbours, and to about 0.03 electron. In our tests such counts followed large changes of a gradient, but not always those of about 10%.", "The remaining notes are on the crystal's structure and ground state.", "The magnetic order is undecided, since the lowest states are too close to rank with confidence.", "The gap depends on the order: in r²SCAN+U+rVV10 and on the same k-points, another state, with opposed spins and no net moment, has a gap that is 0.13 eV wider.", "The electrons with a U may settle in several states, and this is the lowest that a search found in this cell.", "The gap in r²SCAN+U+rVV10 may be too narrow, but a U on Mo or W can also open a gap in a crystal that is really a metal."]}, "run_times": {"this_property": ["r²SCAN+U+rVV10 single point with electric field gradients (16 atoms, 72 k-points, spin-polarised): 54 s on 16 vCPUs (Intel Xeon).", "r²SCAN+U+rVV10 single point (16 atoms, 72 k-points, spin-polarised): 36 s on 16 vCPUs (AMD EPYC).", "Together these used 24 vCPU-minutes."]}}